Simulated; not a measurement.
{"formula": "LaY2Pd2Al7", "space_group": "R-3m", "property": "relaxed structure and formation energy", "method": {"name": "r²SCAN", "program": "dft", "known_error": "On alloys and other crystals with few anions or none in our tests, it missed measured formation enthalpies by 0.05 eV per atom and volumes by 1.5% on average. Its competing phases and elements may have used any of our builds. Put on one zero, their energies agreed within 0.13 meV per atom in nine of ten, but about one magnetic run in fifty ended in another state."}, "notes": ["A learned potential took the relaxation's first steps, and DFT finished it. No distortion of lower symmetry was looked for, except any that an order of spins or orbitals brings, so the crystal may be unstable against one.", "The hull is built from a list of measured and predicted phases of these elements, in the same method. Most of those were relaxed by a learned potential and then loosely by DFT, which in a few left the potential's cell as it was.", "In our tests the cohesive energies of 22 transition metals missed by 0.4 eV per atom on average, and a compound carries its elements' errors in proportion.", "The states at the Fermi level are averaged over about 0.1 eV.", "A label such as Al1 counts that element's sites, in the structure's order.", "Our list of phases has no other structure of this formula, so none was compared."], "values": {"formation_energy_eV_per_atom": -0.752, "energy_above_hull_meV_per_atom": 0, "cohesive_energy_eV_per_atom": 4.54, "band_gap_eV": 0.0, "states_at_fermi_level_per_eV_per_atom": 0.44, "unenhanced_sommerfeld_coefficient_mJ_per_K2_per_mol_of_atoms": 1.05, "density_g_per_cm3": 5.13, "volume_Å3_per_atom": 19.37, "magnetic_order": "none", "dimensions_of_bonding": 3, "is_polar": false, "nearest_neighbours_Å": {"Pd–Al": 2.6, "Al–Al": 2.72, "La–Pd": 3.21, "Y–Al": 3.24}, "neighbours": {"La": "6 Pd at 3.21 Å, 12 Al at 3.48 Å and 2 Y at 3.75 Å", "Y": "12 Al (6 at 3.24 and 6 at 3.26 Å), 3 Y at 3.42 Å and 1 La at 3.75 Å", "Pd": "6 Al (3 at 2.60 and 3 at 2.67 Å), 3 La at 3.21 Å and 3 Pd at 3.21 Å", "Al1": "6 Al at 2.79 Å and 6 Y at 3.26 Å [icosahedron]", "Al2": "2 Pd at 2.60 and 2.67 Å, 5 Al (2 at 2.72, 1 at 2.79 and 2 at 2.83 Å), 3 Y (2 at 3.24 and 1 at 3.26 Å) and 2 La at 3.48 Å [icosahedron]"}, "lowest_mixture_of_other_formulas": [{"formula": "LaPdAl3", "space_group": "I4mm", "share_of_atoms": 0.417, "formation_energy_eV_per_atom": -0.747, "structure_is_from": "Alexandria"}, {"formula": "Y3Pd2Al7", "space_group": "R-3m", "share_of_atoms": 0.333, "formation_energy_eV_per_atom": -0.747, "structure_is_from": "Alexandria"}, {"formula": "Y3PdAl5", "space_group": "P-62m", "share_of_atoms": 0.25, "formation_energy_eV_per_atom": -0.708, "structure_is_from": "Alexandria"}], "energy_above_that_mixture_meV_per_atom": -14}, "structure": {"cell": {"a": 5.553, "c": 26.108}, "sites": [["La", "3a", 0, 0, 0], ["Y", "6c", 0, 0, 0.1438], ["Pd", "6c", 0, 0, 0.336], ["Al", "3b", 0, 0, 0.5], ["Al", "18h", 0.1632, 0.8368, 0.2533]], "relaxed_in": "r²SCAN", "before_relaxation": {"source": "a guess, made by putting other elements into another crystal's structure, and relaxing or resizing it with learned potentials", "space_group": "R-3m", "cell": {"a": 5.583, "c": 25.956}, "sites": [["La", "3a", 0, 0, 0], ["Y", "6c", 0, 0, 0.1442], ["Pd", "6c", 0, 0, 0.3356], ["Al", "3b", 0, 0, 0.5], ["Al", "18h", 0.1635, 0.8365, 0.2539]]}}, "notes_on_the_results": {"notes": ["The formation energy is relative to double hcp La, hcp Y (ferromagnetic in r²SCAN, unlike the real metal; the moments lower that metal by about 40 meV per Y atom), fcc Pd (ferromagnetic in r²SCAN, unlike the real metal; the moments lower that metal by about 10 meV per Pd atom) and fcc Al.", "The relaxed crystal is itself among the listed phases, one built by analogy with a form of LaY₂Cu₂Al₇.", "No lower state came from starting with parallel or opposed spins."]}, "run_times": {"relaxation_and_ground_state": ["The learned potential PET-MAD, first guess at the structure, which DFT may not use (12 atoms): 11 s on 4 vCPUs (Intel Xeon).", "r²SCAN single point, 8 runs (12 atoms): from 9 s (200 k-points, light settings) to 24 s (196 k-points, spin-polarised, light settings) on 4 vCPUs (AMD EPYC), summing to 2.3 min.", "r²SCAN single point, 4 runs (24 atoms, spin-polarised, light settings): from 13 s (98 k-points) to 20 s (100 k-points) on 16 vCPUs (AMD EPYC), summing to 67 s.", "r²SCAN relaxation, 2 runs (12 atoms): 10 s (196 k-points, 5 steps) and 11 s (392 k-points, 4 steps) on 16 vCPUs (AMD EPYC).", "r²SCAN single point with band energies (12 atoms, 196 k-points, bands at 98 k-points): 8 s on 16 vCPUs (AMD EPYC).", "Together these used 35 vCPU-minutes."]}}